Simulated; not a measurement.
{"formula": "Sc6CoRu5", "space_group": "Immm", "property": "magnetic moments under pressure", "method": {"name": "r²SCAN, from cells of slightly less and more volume with the shape and atoms relaxed, at 0 K", "program": "dft", "known_error": "In our tests of r²SCAN on three strongly magnetic metals, the net moment's fall with pressure was within 12% of the measured one in two of them, but three times too small in YFe₂, and in 29 crystals whose d ln m/d ln V was 1 or more, another meta-GGA found no magnetic order in half, and typically differed by a factor of two in the rest."}, "notes": ["The remaining notes are on the crystal's structure and ground state.", "r²SCAN puts the magnetic metals Cr, Fe and Co too low in energy beside many of their compounds, so one that has been made can seem unstable, most of all where that element is among its competing phases.", "r²SCAN can give a metal moments that are too large, or that the real one lacks, and can choose the wrong order."], "values": {"log_moment_slope_with_log_volume": 2.35, "hydrostatic_bulk_modulus_GPa": 137}, "structure": {"cell": {"a": 4.512, "b": 6.377, "c": 13.521}, "sites": [["Sc", "4g", 0, 0.2518, 0], ["Sc", "8l", 0, 0.2489, 0.3324], ["Co", "2b", 0, 0.5, 0.5], ["Ru", "2c", 0.5, 0.5, 0], ["Ru", "4i", 0, 0, 0.1646], ["Ru", "4j", 0.5, 0, 0.3334]], "relaxed_in": "r²SCAN", "starting_structure": "a calculated one from the Alexandria database"}, "ground_state": {"method": "r²SCAN", "program": "dft", "energy_above_hull_meV_per_atom": 6, "magnetic_order": "antiferromagnetic"}, "notes_on_the_results": {"notes": ["With 2% less and more volume (steps of 0.02 in ln V), and the shape and atoms relaxed, in the same magnetic order, the pressure changes by +2.86 and −2.63 GPa, which is a bulk modulus of 137 GPa. Each 1% of volume changes a by 0.33%, b by 0.35% and c by 0.32%.", "The integral of the spin density's size, which is 0.20 μB per atom, changes by −5.00% when squeezed and by +4.39% when stretched, so d ln m/d ln V is 2.35."]}, "run_times": {"this_property": ["r²SCAN relaxation in a fixed cell, 7 runs (24 atoms, 288 k-points, spin-polarised): from 62 s (1 step) to 5.8 min (3 steps) on 16 vCPUs, summing to 19 min."]}}